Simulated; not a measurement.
{"formula": "Zn3InAlO6", "space_group": "R3m", "property": "Seebeck coefficient against doping and temperature", "of": {"carriers": "holes"}, "method": {"name": "Boltzmann equation at a constant relaxation time, on r²SCAN's bands with spin–orbit coupling", "program": "The DFT code and BoltzTraP2 26.3.1", "known_error": "In our only tests with gaps over 1 eV in r²SCAN, on three oxides and TiCoSb, whose gaps reach 2.2 eV, it fell short of all 14 measured coefficients, typically by a third. Our checks add no k-points between the lines that a note describes, so a value can occasionally be off by several times what they show, above all where many bands cross near an edge, as in a supercell."}, "notes": ["Each mass is that of one parabolic band with as many holes and the same conductivity or Seebeck coefficient.", "While one sign of carrier conducts, the coefficient depends on how the relaxation time changes with energy, and not on its length. The second set of values has scattering in proportion to the density of states, which in doped crystals missed measurements by more, nearly always falling short, and sometimes had the wrong sign.", "Doping only moves the Fermi level in the static crystal's bands, which is crude at 10²¹ per cm³. Phonon drag and polarons are left out, and whether the crystal can be so doped or so heated isn't calculated.", "The remaining notes are on the crystal's structure and ground state.", "The gap of an oxide of Zn, Cd, In or tetravalent Sn in r²SCAN is often half the real one."], "caution": "Some of these results are doubtful; see the notes after them.", "structure": {"cell": {"a": 3.249, "c": 41.285}, "sites": [["Zn", "3a", 0, 0, 0], ["Zn", "3a", 0, 0, 0.1222], ["Zn", "3a", 0, 0, 0.5184], ["In", "3a", 0, 0, 0.2592], ["Al", "3a", 0, 0, 0.3944], ["O", "3a", 0, 0, 0.0612], ["O", "3a", 0, 0, 0.1699], ["O", "3a", 0, 0, 0.349], ["O", "3a", 0, 0, 0.44], ["O", "3a", 0, 0, 0.5659], ["O", "3a", 0, 0, 0.9527]], "relaxed_in": "r²SCAN", "starting_structure": "a calculated one, made by putting other elements into a structure from the Materials Project or the Crystallography Open Database and relaxing it with the learned potential PET-OMat"}, "values": {"net_doping_per_cm3": [1e+18, 1e+19, 1e+20, 1e+21], "seebeck_coefficient_microvolt_per_K": {"300 K": [628, 430, 238, 60], "600 K": [698, 500, 302, 113], "900 K": [748, 550, 352, 167]}, "seebeck_coefficient_with_scattering_by_density_of_states_microvolt_per_K": {"300 K": [591, 394, 209, 47], "600 K": [669, 471, 274, 78], "900 K": [703, 505, 307, 109]}, "seebeck_coefficient_by_axis_microvolt_per_K": {"a": {"300 K": [628, 430, 238, 60], "600 K": [698, 499, 301, 112], "900 K": [745, 547, 349, 163]}, "c": {"300 K": [null, null, null, 78], "600 K": [null, null, null, 472], "900 K": [1095, 897, 697, 478]}}, "conductivity_over_relaxation_time_1e18_per_ohm_m_s": {"300 K": [0.011, 0.11, 1.1, 11], "600 K": [0.01, 0.1, 1.0, 9.5], "900 K": [0.0092, 0.091, 0.91, 8.2]}, "conductivity_over_relaxation_time_by_axis_1e18_per_ohm_m_s": {"a": {"300 K": [0.017, 0.17, 1.6, 16], "600 K": [0.016, 0.16, 1.6, 14], "900 K": [0.014, 0.14, 1.3, 12]}, "c": {"300 K": [null, null, null, 0.029], "600 K": [null, null, null, 0.09], "900 K": [0.00022, 0.0022, 0.023, 0.34]}}, "undoped_seebeck_coefficient_microvolt_per_K": {"900 K": -855}, "undoped_seebeck_coefficient_with_scattering_by_density_of_states_microvolt_per_K": {"900 K": -1026}, "undoped_seebeck_coefficient_by_axis_microvolt_per_K": {"a": {"900 K": -789}, "c": {"900 K": -1063}}, "undoped_conductivity_over_relaxation_time_1e18_per_ohm_m_s": {"900 K": 7.4e-05}, "undoped_conductivity_over_relaxation_time_by_axis_1e18_per_ohm_m_s": {"a": {"900 K": 8.4e-05}, "c": {"900 K": 5.4e-05}}, "undoped_carriers_of_each_sign_per_cm3": {"900 K": 780000000000000.0}, "fermi_level_below_the_valence_band_top_eV": {"300 K": [-0.13, -0.07, 0.0, 0.12], "600 K": [-0.3, -0.18, -0.06, 0.11], "900 K": [-0.5, -0.32, -0.14, 0.07]}, "conductivity_mass_in_electron_masses": {"300 K": [2.5, 2.5, 2.6, 2.7], "600 K": [2.7, 2.7, 2.7, 3.0], "900 K": [3.1, 3.1, 3.1, 3.5]}, "seebeck_mass_in_electron_masses": {"300 K": [2.8, 2.8, 2.8, 2.0], "600 K": [2.4, 2.4, 2.4, 2.1], "900 K": [2.4, 2.4, 2.4, 2.4]}, "highest_power_factor_over_relaxation_time_1e10_W_per_m_K2_s": {"300 K": 7.4, "600 K": 14, "900 K": 23}, "doping_at_that_power_factor_per_cm3": {"300 K": 3e+20, "600 K": 5e+20, "900 K": 1e+21}, "seebeck_coefficient_at_that_power_factor_microvolt_per_K": {"300 K": 158, "600 K": 173, "900 K": 167}, "gap_of_these_bands_eV": 1.85}, "ground_state": {"method": "r²SCAN", "program": "dft", "energy_above_hull_meV_per_atom": 33, "magnetic_order": "none"}, "notes_on_the_results": {"notes": ["The bands have a gap of 1.85 eV, against a gap of 1.87 eV without spin–orbit coupling.", "The sums count the calculated bands' states within 1.2 eV of the band edges, with BoltzTraP2's limit on the Fermi function's argument (fd._FD_XMAX) set to 60. For the second set, our script finds the mean squared velocity at each energy in bins of 0.005 meV, on up to eight randomly shifted k-meshes.", "BoltzTraP2 interpolated the bands from 798 k-points that symmetry leaves distinct, and misses further points near the edges by about 1 meV. The crystal's lattice planes lie up to 13.8 Å apart, so each k-point near a band edge was put on a line of 16 across the zone, at right angles to those planes. As a check, the sums were repeated with lines of half as many, and with a Fourier series that is smoother from one line to the next, each time with other random shifts. That changes the given tables of Seebeck coefficients and conductivities by 4% or less, with a coefficient's size taken as at least 86 μV/K and at most 500. Any that it changes by over 5%, or doesn't give, is null, as is an axis's coefficient wherever its conductivity is. So is any mass or power factor that rests on one, or itself changes by over 10%, or whose best doping isn't settled.", "The undoped values hang on the gap, and the coefficient above all on the assumption that electrons and holes have the same relaxation time. At 900 K they hold only for a perfect crystal, since a real one's defects can outnumber so few carriers. At 300 and 600 K so few carriers cross the gap that they aren't given.", "The values without an axis are for grains of all orientations side by side. It can conduct under 5% as well along c as it does at best, so the coefficient there is of little use.", "The highest power factor is sought among the dopings of 10¹⁷ to 10²¹ per cm³ that give the coefficient the carriers' own sign, and leave the Fermi level within 0.5 eV of the gap. At 900 K it is still rising at one of those limits."]}, "run_times": {"this_property": ["r²SCAN+SOC single point with band energies, 3 runs (11 atoms, 100 k-points): from 9 s (bands at 18 k-points) to 13 s (bands at 38 k-points) on 16 vCPUs (AMD EPYC), summing to 33 s.", "r²SCAN+SOC single point with band energies, 3 runs (11 atoms, 100 k-points): from 4.5 min (bands at 243 k-points) to 5.1 min (bands at 242 k-points) on 4 vCPUs (Intel Xeon), summing to 14 min.", "BoltzTraP2, band interpolation and Boltzmann transport, 3 runs (11 atoms, 22 bands): from 19 s (406 irreducible k-points) to 43 s (798 irreducible k-points) on 4 vCPUs (AMD EPYC), summing to 97 s.", "Together these used 72 vCPU-minutes."]}}